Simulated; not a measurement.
{"material": "amorphous Ga₃₁Zn₃₀Sn₂₄In₁₅ oxide", "family": "amorphous oxide semiconductors", "design": {"base": "Zn", "second": "Ga", "second_percent": 31, "third": "In", "third_percent": 15, "fourth": "Sn", "fourth_percent": 24}, "nominal_atomic_percent": {"Ga": 12.55, "In": 6.07, "O": 59.51, "Sn": 9.72, "Zn": 12.15}, "method": "One cell of this glass, which learned potentials quenched from the melt and DFT then relaxed. One cell's values scatter about the glass's. Springs kept the hot anions from pairing. So fast a quench leaves more disorder than a real glass has, and the composition may really crystallise or unmix. VASP then calculated the cells in r²SCAN+rVV10 at one k-point, without spin. A cell counts as relaxed if no force is over 0.15 eV/Å. A learned potential proposes how the ions follow a strain or a field, and directions in which it slides are pinned. That can leave one cell's modulus a fifth too high. The moduli are Voigt's averages, an upper bound. Neighbours are counted within 1.32 times the cation's usual distance to its three nearest anions, and their means are over the cations. The mean bond length averages each kind of bond's median. The formation energy is from the elements' crystals and molecules, whose runs had their own cutoff and k-meshes, with no correction. The electrons' responses are plain r²SCAN's. ε∞ is from our DFT code, by perturbation theory on a 3×3×3 mesh, with the cells as VASP had relaxed them. The ions' part of κ is VASP's, with Born charges from a finite field at one k-point. The spectrum is VASP's, of independent electrons on a 3×3×3 mesh, with the empty bands raised by HSE06's shift. Tauc's line is fitted where α is 30,000 to 200,000 per cm, and no gap is given where it ends well below the cells' lowest transitions. The index is at 633 nm, from our DFT code's ε∞, with that spectrum's dispersion.", "check_against_measurements": {"summary": "Against measurements on dense films and bulk glasses of oxides and oxynitrides, this method's mean error, and its root-mean-square error in a change, were: density 1% low and 5% (45 cases); Young's modulus 18% low and 21% (29 cases); index 1% high and 3% (34 cases); dielectric constant κ 3% low and 37% (76 cases); Tauc gap 13% low and 23% (31 cases, and 1 with no value). Over amorphous materials of all sorts, they were 1% high and 2% for 50 bond lengths, and 1% high and 13% for 53 coordination numbers. No formation energy or thermal conductivity was compared. Those cases had ε∞ from VASP's finite field at one k-point, so the index and κ with our DFT code's ε∞ haven't been compared with measurements.", "properties": {"density": {"bar": "met", "least_change_taken_as_resolved": "12%"}, "Young's modulus": {"bar": "missed, with an error in a change of 21% (23% among films), against a bar of 11% and 64% for predicting no change", "least_change_taken_as_resolved": "26%"}, "refractive index": {"bar": "missed, with an error in a change of 4.1% among films, against a bar of 3.5% and 19% for predicting no change", "least_change_taken_as_resolved": "7%"}, "dielectric constant κ": {"bar": "missed, with an error in a change of 37% (45% among films), against a bar of 15% and 90% for predicting no change", "least_change_taken_as_resolved": "57%"}, "mean bond length": {"bar": "missed, with an error in a change of 2.7% among films, against a bar of 2% and 22% for predicting no change", "least_change_taken_as_resolved": "4%"}, "mean coordination number": {"bar": "missed, with an error in a change of 13% (15% among films), against a bar of 10% and 69% for predicting no change", "least_change_taken_as_resolved": "17%"}}}, "atoms_in_the_cell": {"Ga": 12, "In": 6, "O": 57, "Sn": 9, "Zn": 12}, "density_g_per_cm3": 5.865, "youngs_modulus_gpa": 101.375, "mean_coordination": 4.872, "mean_bond_length_angstrom": 2.01, "formation_energy_ev_per_atom": -1.776, "static_dielectric_constant": 12.249, "refractive_index": 2.052, "bulk_modulus_gpa": 95.591, "shear_modulus_gpa": 38.305, "electronic_dielectric_constant": 4.02, "hse06_gap_between_levels_at_gamma_ev": 2.527, "failures": [], "structure_from_the_learned_potential": {"cubic_cell_side_angstrom": 10.703, "positions_angstrom": {"Ga": [[8.271, 2.019, 3.072], [2.118, 1.045, 7.035], [0.041, 0.272, 2.863], [4.528, 2.6, 7.432], [4.242, 9.109, 6.033], [2.847, 4.905, 8.748], [6.391, 7.281, 5.491], [2.366, 7.977, 9.63], [1.124, 5.687, 3.562], [8.805, 3.079, 0.282], [6.118, 6.416, 0.777], [8.39, 6.25, 7.814]], "In": [[10.144, 3.37, 8.433], [5.58, 7.668, 8.528], [5.94, 0.901, 4.815], [6.523, 1.018, 10.095], [1.091, 6.098, 6.807], [7.556, 3.347, 6.265]], "O": [[6.924, 0.799, 2.995], [6.039, 5.947, 9.713], [4.488, 0.523, 0.006], [9.534, 1.01, 4.008], [2.839, 2.468, 6.03], [9.924, 4.393, 10.366], [0.137, 9.186, 3.566], [0.842, 8.164, 6.209], [7.766, 1.069, 6.281], [1.213, 7.21, 0.103], [8.84, 7.031, 9.411], [1.621, 9.692, 9.287], [1.563, 4.382, 2.303], [6.981, 8.021, 0.949], [4.097, 4.425, 7.481], [3.274, 1.636, 8.463], [10.659, 10.272, 1.133], [2.019, 7.086, 2.76], [5.991, 2.37, 8.576], [9.602, 7.708, 1.207], [1.955, 5.306, 5.13], [7.306, 7.574, 7.152], [7.512, 3.362, 4.038], [9.701, 2.928, 6.414], [0.39, 0.903, 7.836], [3.669, 2.444, 1.506], [3.335, 4.282, 10.379], [1.227, 1.966, 10.539], [2.603, 9.354, 1.726], [5.546, 2.675, 5.867], [10.171, 6.442, 3.744], [9.726, 6.351, 6.554], [9.372, 9.607, 6.332], [7.916, 7.859, 4.308], [7.834, 10.548, 0.532], [3.306, 8.783, 4.515], [5.046, 9.468, 2.321], [9.547, 2.491, 1.844], [5.4, 6.915, 3.876], [4.06, 0.834, 3.854], [8.066, 4.438, 8.071], [4.106, 8.508, 9.697], [4.368, 6.292, 1.46], [1.174, 4.404, 8.071], [1.569, 1.276, 2.707], [9.695, 9.664, 9.184], [1.077, 0.505, 5.436], [7.19, 5.511, 2.041], [9.262, 1.83, 9.629], [2.451, 6.682, 8.321], [6.998, 2.991, 0.27], [6.786, 9.542, 8.921], [5.961, 9.718, 5.722], [3.228, 10.187, 7.076], [6.774, 5.376, 5.566], [4.353, 4.277, 3.58], [4.778, 7.456, 6.619]], "Sn": [[3.77, 0.366, 1.94], [0.779, 8.399, 1.697], [6.239, 4.935, 3.716], [9.8, 0.945, 6.032], [8.268, 8.8, 10.27], [3.489, 4.423, 1.707], [3.914, 7.898, 2.822], [0.103, 0.448, 9.948], [9.721, 7.901, 5.159]], "Zn": [[3.557, 4.286, 5.517], [0.256, 9.288, 7.733], [6.499, 4.086, 9.367], [10.187, 6.243, 10.601], [3.617, 10.35, 9.102], [2.433, 1.754, 4.337], [0.82, 2.748, 1.553], [8.469, 6.956, 2.603], [7.46, 9.855, 7.068], [3.168, 2.253, 10.299], [1.619, 9.428, 4.902], [6.866, 9.805, 2.047]]}}, "structure_relaxed_by_dft": {"cubic_cell_side_angstrom": 10.67, "positions_angstrom": {"Ga": [[8.226, 2.017, 3.055], [2.11, 1.056, 7.024], [0.017, 0.279, 2.838], [4.524, 2.592, 7.4], [4.215, 9.065, 6.013], [2.853, 4.903, 8.728], [6.372, 7.301, 5.467], [2.365, 7.972, 9.603], [1.102, 5.65, 3.558], [8.759, 3.072, 0.278], [6.097, 6.38, 0.765], [8.349, 6.225, 7.787]], "In": [[10.137, 3.324, 8.394], [5.557, 7.645, 8.498], [5.91, 0.881, 4.812], [6.53, 0.987, 10.052], [1.085, 6.082, 6.79], [7.533, 3.344, 6.252]], "O": [[6.866, 0.807, 2.982], [6.004, 5.918, 9.664], [4.494, 0.523, 0.019], [9.476, 0.991, 4.0], [2.833, 2.48, 6.017], [9.916, 4.36, 10.334], [0.121, 9.151, 3.553], [0.854, 8.142, 6.176], [7.733, 1.069, 6.283], [1.206, 7.185, 0.095], [8.804, 7.0, 9.391], [1.616, 9.686, 9.24], [1.553, 4.355, 2.295], [6.953, 7.987, 0.961], [4.118, 4.426, 7.467], [3.274, 1.637, 8.446], [10.63, 10.236, 1.11], [2.005, 7.051, 2.744], [5.995, 2.335, 8.532], [9.564, 7.692, 1.193], [1.952, 5.286, 5.121], [7.285, 7.585, 7.14], [7.509, 3.374, 4.033], [9.677, 2.939, 6.36], [0.375, 0.977, 7.825], [3.685, 2.433, 1.53], [3.336, 4.263, 10.36], [1.234, 1.955, 10.492], [2.592, 9.324, 1.698], [5.53, 2.679, 5.826], [10.118, 6.412, 3.724], [9.694, 6.347, 6.533], [9.349, 9.585, 6.31], [7.887, 7.864, 4.278], [7.843, 10.515, 0.557], [3.282, 8.729, 4.493], [5.025, 9.438, 2.332], [9.522, 2.463, 1.831], [5.393, 6.896, 3.851], [4.025, 0.811, 3.875], [8.046, 4.41, 8.056], [4.112, 8.492, 9.687], [4.341, 6.271, 1.446], [1.181, 4.388, 8.05], [1.566, 1.262, 2.691], [9.663, 9.623, 9.137], [1.069, 0.517, 5.428], [7.17, 5.465, 2.024], [9.204, 1.809, 9.598], [2.452, 6.682, 8.289], [6.946, 2.974, 0.286], [6.76, 9.54, 8.918], [5.953, 9.654, 5.705], [3.234, 10.171, 7.059], [6.769, 5.385, 5.567], [4.343, 4.273, 3.581], [4.748, 7.407, 6.597]], "Sn": [[3.753, 0.362, 1.95], [0.772, 8.369, 1.69], [6.229, 4.929, 3.72], [9.766, 0.949, 6.015], [8.256, 8.767, 10.259], [3.478, 4.406, 1.713], [3.898, 7.863, 2.799], [0.097, 0.443, 9.907], [9.693, 7.889, 5.127]], "Zn": [[3.57, 4.293, 5.505], [0.249, 9.212, 7.707], [6.465, 4.06, 9.332], [10.164, 6.207, 10.558], [3.639, 10.334, 9.076], [2.41, 1.767, 4.325], [0.807, 2.742, 1.527], [8.426, 6.931, 2.581], [7.448, 9.831, 7.07], [3.184, 2.238, 10.281], [1.615, 9.423, 4.874], [6.847, 9.765, 2.054]]}}, "run_times": ["r²SCAN response to a field in our DFT code, 4 runs (96 to 101 atoms): 25 to 37 s each on one H100."]}